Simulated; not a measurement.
{"material": "P-3m1 PtSe₂(0001) on Fddd TiSi₂(010)", "family": "joints between two conductors", "design": {"substrate": "TiSi2", "film": "PtSe2", "fit": 1}, "method": "One abrupt interface between two stoichiometric slabs in vacuum, at 0 K, with the film strained to the substrate. Indices are on the axes of each space group's standard setting. Each crystal was relaxed beforehand in r²SCAN+rVV10 in VASP. The learned potential PET-MAD ranked its faces and endings, and with D3 chose the arrangement, and but for magnetic metals and some other magnets set the film's thinning and inner displacements and each slab's far face, which DFT holds as they are. r²SCAN+rVV10 in our DFT code (PAW, 480 eV, dipole correction) relaxed up to 6 Å on each side of the interface, and the same atoms of each slab alone, for up to three pairs of endings. The values are those of the pair with the highest work of separation less the cost of its two cuts, which is the potential's less what the bare slabs gain in DFT.", "check_against_measurements": {"summary": "The works were compared with published values for 30 pairs. The 6 pairs of solid elements, whose values rest on estimated surface energies, were 0.27 J/m² off (root mean square), but the 24 of a metal on a carbide, nitride or boride, mostly measured as liquid drops and then raised by 28% (the median by which the solid metals' calculated surface energies exceed their liquids' measured surface tensions), were 1.3 J/m² too high on average, and their differences hardly beat predicting none (1.15 against 1.26 J/m²). The work functions of 41 faces, nearly all of elements, were 0.31 eV off, and 0.11 eV too low on average. Works between other compounds, and the distance, are unchecked. About a fifth of the library was added after this comparison: most of its magnets, ordered alloys and semimetals, every crystal of over 24 atoms, and those with Pr, Nd or a noble gas.", "properties": {"work of separation": {"bar": "missed, with an error in a change of 1.18 J/m², against a bar of 0.45 and 1.44 for predicting no change", "least_change_taken_as_resolved": "1.45 J/m²"}, "contact potential": {"bar": "missed, with an error in a change of 0.41 eV, against a bar of 0.30 and 0.82 for predicting no change", "least_change_taken_as_resolved": "0.45 eV"}}}, "warnings": ["Nothing tests how far the two crystals would react in time, or whether this interface could be grown. Other faces, endings or oxygen contents can give very different values."], "caution": "Some of these results are doubtful; see the notes after them.", "substrate": {"formula": "TiSi2", "space_group": "Fddd", "lattice_lengths_A": [4.777, 8.226, 8.508], "face": "(010)", "cells_in_the_ending": 1, "outer_planes_before_relaxing": "Si, Ti at 0.7 Å, Si at 1.4 Å, Si at 2.1 Å", "on_the_relaxed_bare_face": "each element's outermost atom lies at a depth of 0.0 Å for Si and 0.6 Å for Ti", "bare_work_function_eV": 4.36}, "film": {"formula": "PtSe2", "space_group": "P-3m1", "lattice_lengths_A": [3.73, 3.73, 5.346], "face": "(0001)", "cells_in_the_ending": 1, "outer_planes_before_relaxing": "Se, Pt at 1.3 Å, Se at 2.6 Å", "on_the_relaxed_bare_face": "each element's outermost atom lies at a depth of 0.0 Å for Se and 1.3 Å for Pt", "note": "The lattice lengths are the unstrained crystal's, and the bare levels the strained film's.", "bare_work_function_eV": 4.94}, "fit": "7 cells of PtSe₂(0001) on 4 of TiSi₂(010), with [1-540] along [100], in 81.3 Å² and 135 atoms; the film is strained by −0.5% and −3.2% in the plane and +2.9% along its normal", "values": {"work_of_separation_J_per_m2": 0.74, "shortest_distance_across_A": 2.48, "contact_potential_eV": 0.57}, "standard_errors": {"contact_potential_eV": 0.22}, "definitions": {"work_of_separation_J_per_m2": "The energy to part the interface into two relaxed slabs, with the film still strained.", "shortest_distance_across_A": "The shortest distance between an atom of the substrate and one of the film.", "contact_potential_eV": "The film's work function less the substrate's, on the bare faces that join.", "standard_errors": "Rough allowances for tied endings, a field in a slab, charge in r²SCAN's bands or a semimetal's gap on the k-mesh. They aren't statistical, and leave out the method's own error."}, "search": ["the learned potential PET-MAD, with D3's dispersion, relaxed 32 placings, and has a work of separation of 1.05 J/m² for this one", "TiSi₂ ends, before relaxing and in one cell of its face, in Si, Ti at 0.7 Å, Si at 1.4 Å, Si at 2.1 Å", "PtSe₂ ends, before relaxing and in one cell of its face, in Se, Pt at 1.3 Å, Se at 2.6 Å"], "other_endings": [], "bonding": "shortest distance across 2.48 Å (Se–Si, the film's atom first); contacts within 1.17 times their covalent radii and 0.7 Å of both atoms' shortest: Se–Si 2.5 per nm² at 2.48–2.67 Å, Se–Ti 4.9 per nm² at 2.66–3.10 Å", "structure": {"cell_A": [[9.554, 0.0, 0.0], [4.777, 8.508, 0.0], [0.0, 0.0, 40.32]], "symbols": "Si Ti Si Si Ti Si Si Ti Si Si Ti Si Si Ti Si Si Ti Si Si Ti Si Si Ti Si Si Ti Si Si Ti Si Si Ti Si Si Ti Si Si Ti Si Si Ti Si Si Ti Si Si Ti Si Si Ti Si Si Ti Si Si Ti Si Si Ti Si Si Ti Si Si Ti Si Si Ti Si Si Ti Si Se Pt Se Se Pt Se Se Pt Se Se Pt Se Se Pt Se Se Pt Se Se Pt Se Se Pt Se Se Pt Se Se Pt Se Se Pt Se Se Pt Se Se Pt Se Se Pt Se Se Pt Se Se Pt Se Se Pt Se Se Pt Se Se Pt Se Se Pt Se Se Pt Se", "substrate_atoms": 72, "positions_from_the_learned_potential_A": [[3.57, 2.12, 6.79], [4.78, 8.51, 7.33], [10.75, 2.13, 8.07], [2.39, 0.0, 8.47], [3.58, 2.13, 9.4], [9.55, 0.0, 10.08], [10.75, 2.13, 10.64], [2.39, 0.0, 11.37], [3.58, 2.13, 12.1], [0.0, 0.0, 12.72], [10.75, 2.13, 13.46], [2.4, 0.0, 14.19], [3.6, 2.13, 14.74], [9.56, 0.0, 15.39], [6.01, 2.1, 16.4], [2.41, 0.0, 16.79], [3.59, 2.21, 17.53], [0.02, 0.03, 17.92], [5.96, 6.37, 6.79], [2.39, 4.25, 7.33], [13.14, 6.38, 8.07], [4.78, 4.25, 8.47], [5.97, 6.38, 9.4], [11.94, 4.26, 10.08], [13.13, 6.38, 10.64], [4.78, 4.26, 11.37], [5.97, 6.38, 12.1], [2.39, 4.25, 12.72], [13.13, 6.38, 13.43], [4.77, 4.26, 14.09], [5.97, 6.38, 14.71], [2.39, 4.24, 15.45], [8.34, 6.47, 16.1], [4.91, 4.19, 16.52], [5.89, 6.38, 17.5], [3.26, 4.86, 17.95], [8.35, 2.12, 6.79], [9.56, 8.51, 7.33], [5.97, 2.13, 8.07], [7.17, 0.0, 8.47], [8.36, 2.13, 9.4], [4.78, 0.0, 10.08], [5.97, 2.13, 10.64], [7.17, 0.0, 11.37], [8.36, 2.13, 12.1], [4.78, 0.0, 12.72], [5.97, 2.13, 13.47], [7.16, 0.0, 14.17], [8.36, 2.13, 14.77], [4.79, 0.02, 15.45], [1.22, 2.06, 16.28], [11.97, 8.49, 16.69], [8.36, 2.13, 17.67], [4.89, 0.11, 18.07], [10.74, 6.37, 6.79], [7.17, 4.25, 7.33], [8.36, 6.38, 8.07], [9.56, 4.25, 8.47], [10.75, 6.38, 9.4], [7.17, 4.26, 10.08], [8.36, 6.38, 10.64], [9.55, 4.26, 11.37], [10.75, 6.38, 12.1], [7.17, 4.25, 12.72], [8.36, 6.38, 13.42], [9.54, 4.26, 14.13], [10.74, 6.38, 14.71], [7.19, 4.26, 15.47], [13.11, 6.43, 16.16], [9.67, 4.12, 16.61], [10.7, 6.32, 17.5], [8.02, 4.99, 17.92], [10.08, 7.51, 33.53], [12.15, 7.09, 32.17], [10.8, 5.46, 30.84], [10.16, 7.46, 28.08], [12.22, 7.05, 26.74], [10.87, 5.42, 25.39], [10.29, 7.39, 22.7], [12.3, 7.01, 21.25], [10.89, 5.42, 19.96], [9.4, 3.86, 33.53], [11.47, 3.45, 32.17], [10.12, 1.82, 30.84], [9.48, 3.82, 28.08], [1.99, 3.4, 26.74], [10.19, 1.77, 25.39], [9.6, 3.76, 22.72], [2.05, 3.38, 21.32], [10.27, 1.74, 19.83], [6.67, 6.3, 33.53], [8.74, 5.88, 32.17], [7.39, 4.25, 30.84], [6.75, 6.25, 28.08], [8.81, 5.83, 26.74], [7.46, 4.2, 25.39], [6.77, 6.23, 22.7], [8.9, 5.79, 21.42], [7.54, 4.11, 20.12], [5.99, 2.65, 33.53], [8.05, 2.23, 32.17], [6.71, 0.6, 30.84], [6.07, 2.6, 28.08], [8.13, 2.19, 26.74], [6.78, 0.56, 25.39], [6.18, 2.52, 22.74], [8.24, 2.1, 21.37], [6.79, 0.54, 19.91], [3.26, 5.08, 33.53], [5.32, 4.66, 32.17], [3.98, 3.03, 30.84], [3.34, 5.03, 28.08], [5.4, 4.62, 26.74], [4.05, 2.99, 25.39], [3.42, 5.06, 22.67], [5.45, 4.56, 21.36], [4.1, 2.86, 20.01], [2.58, 1.43, 33.53], [4.64, 1.02, 32.17], [8.07, 7.89, 30.84], [2.65, 1.39, 28.08], [4.72, 0.97, 26.74], [8.14, 7.85, 25.39], [2.68, 1.39, 22.68], [4.79, 0.91, 21.43], [8.26, 7.79, 20.05], [8.72, 0.22, 33.53], [6.01, 8.31, 32.17], [4.66, 6.68, 30.84], [8.8, 0.17, 28.08], [6.08, 8.26, 26.74], [4.73, 6.63, 25.39], [8.84, 0.08, 22.66], [6.14, 8.23, 21.33], [4.92, 6.55, 19.92]], "relaxed_positions_A": [[3.57, 2.12, 6.79], [4.78, 8.51, 7.33], [10.75, 2.13, 8.07], [2.39, 0.0, 8.47], [3.58, 2.13, 9.4], [9.55, 0.0, 10.08], [10.75, 2.13, 10.64], [2.39, 0.0, 11.37], [3.58, 2.13, 12.1], [0.0, 0.0, 12.72], [10.74, 2.13, 13.51], [2.4, 0.01, 14.18], [3.59, 2.14, 14.79], [9.56, 0.01, 15.42], [6.01, 2.08, 16.39], [2.4, 0.03, 16.92], [3.59, 2.23, 17.57], [-0.05, 0.03, 17.99], [5.96, 6.37, 6.79], [2.39, 4.25, 7.33], [13.14, 6.38, 8.07], [4.78, 4.25, 8.47], [5.97, 6.38, 9.4], [11.94, 4.26, 10.08], [13.13, 6.38, 10.64], [4.78, 4.26, 11.37], [5.97, 6.38, 12.1], [2.39, 4.25, 12.72], [13.14, 6.39, 13.48], [4.78, 4.26, 14.11], [5.98, 6.39, 14.76], [2.4, 4.25, 15.51], [8.32, 6.51, 16.14], [4.91, 4.19, 16.56], [5.88, 6.39, 17.58], [3.33, 4.95, 18.04], [8.35, 2.12, 6.79], [9.56, 8.51, 7.33], [5.97, 2.13, 8.07], [7.17, 0.0, 8.47], [8.36, 2.13, 9.4], [4.78, 0.0, 10.08], [5.97, 2.13, 10.64], [7.17, 0.0, 11.37], [8.36, 2.13, 12.1], [4.78, 0.0, 12.72], [5.97, 2.12, 13.52], [7.17, 0.01, 14.18], [8.36, 2.14, 14.81], [4.78, 0.03, 15.43], [1.22, 2.07, 16.31], [11.95, 8.5, 16.85], [8.37, 2.16, 17.61], [4.84, 0.11, 18.08], [10.74, 6.37, 6.79], [7.17, 4.25, 7.33], [8.36, 6.38, 8.07], [9.56, 4.25, 8.47], [10.75, 6.38, 9.4], [7.17, 4.26, 10.08], [8.36, 6.38, 10.64], [9.55, 4.26, 11.37], [10.75, 6.38, 12.1], [7.17, 4.25, 12.72], [8.36, 6.39, 13.46], [9.54, 4.26, 14.13], [10.74, 6.39, 14.76], [7.19, 4.27, 15.54], [13.06, 6.48, 16.2], [9.66, 4.17, 16.65], [10.68, 6.34, 17.58], [8.06, 5.08, 18.03], [10.08, 7.5, 33.72], [12.14, 7.08, 32.36], [10.79, 5.45, 31.03], [10.15, 7.45, 28.28], [12.21, 7.04, 26.93], [10.87, 5.4, 25.59], [10.28, 7.36, 22.84], [12.3, 6.98, 21.42], [10.9, 5.43, 20.08], [9.39, 3.85, 33.72], [11.46, 3.44, 32.36], [10.11, 1.8, 31.03], [9.47, 3.8, 28.28], [1.98, 3.39, 26.93], [10.18, 1.76, 25.59], [9.62, 3.75, 22.87], [2.06, 3.36, 21.44], [10.23, 1.74, 20.05], [6.66, 6.28, 33.72], [8.73, 5.87, 32.36], [7.38, 4.23, 31.03], [6.74, 6.24, 28.28], [8.8, 5.82, 26.93], [7.45, 4.19, 25.59], [6.77, 6.2, 22.83], [8.88, 5.75, 21.56], [7.54, 4.06, 20.23], [5.98, 2.64, 33.72], [8.04, 2.22, 32.36], [6.7, 0.59, 31.03], [6.06, 2.59, 28.28], [8.12, 2.17, 26.93], [6.77, 0.54, 25.59], [6.15, 2.5, 22.91], [8.22, 2.08, 21.6], [6.82, 0.54, 20.16], [3.25, 5.07, 33.72], [5.31, 4.65, 32.36], [3.97, 3.02, 31.03], [3.33, 5.02, 28.28], [5.39, 4.61, 26.93], [4.04, 2.97, 25.59], [3.42, 5.0, 22.79], [5.47, 4.53, 21.51], [4.11, 2.81, 20.11], [2.57, 1.42, 33.72], [4.63, 1.0, 32.36], [8.06, 7.88, 31.03], [2.65, 1.37, 28.28], [4.71, 0.96, 26.93], [8.14, 7.84, 25.59], [2.66, 1.37, 22.83], [4.78, 0.89, 21.58], [8.23, 7.76, 20.18], [8.71, 0.21, 33.72], [6.0, 8.3, 32.36], [4.65, 6.67, 31.03], [8.79, 0.16, 28.28], [6.07, 8.25, 26.93], [4.72, 6.62, 25.59], [8.84, 0.04, 22.85], [6.14, 8.21, 21.5], [4.93, 6.52, 20.06]], "largest_force_eV_per_A": 0.05}, "notes_on_the_results": {"warnings": ["PtSe₂ has few states at its Fermi level, which its faces, strain or doping can therefore move, and it's calculated without spin–orbit coupling. On this k-mesh its slab shows a gap of 0.45 eV, within which that level is unsure, and the standard errors allow half of it.", "The joined cell has rearranged, moving an atom of Si in TiSi₂ by 1.2 Å, and another search could end elsewhere.", "Alone, the slab of TiSi₂ has rearranged, moving an atom of Si by 1.2 Å, much as in the joined cell. Its bare levels are that slab's, and the work is measured against it.", "The calculated cell of PtSe₂ differs in shape from its measured one by over 5%, so the fit and the strains may not be the real crystal's."]}, "run_times": ["structure search with the learned potential PET-MAD and D3 (135 atoms): 168 s on 16 vCPUs (Intel Xeon).", "r²SCAN+rVV10 relaxation of a slab in our DFT code, 3 runs (63 to 135 atoms): 61 to 436 s each on 16 vCPUs (Intel Xeon).", "r²SCAN+rVV10 single point of a slab in our DFT code (135 atoms): 596 s on 60 vCPUs (Intel Xeon).", "r²SCAN+rVV10 single point of a slab in our DFT code, 2 runs (63 to 72 atoms): 360 to 752 s each on 16 vCPUs (Intel Xeon)."]}